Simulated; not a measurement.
{"formula": "SrPtIn5", "space_group": "P4/mmm", "property": "electric field gradients and quadrupole couplings", "method": {"name": "r²SCAN", "program": "dft", "known_error": "These runs use's own PAW data, which differ from the ground state's."}, "notes": ["The gradients are for atoms at rest. Vzz is the tensor's principal value of largest size. A coupling is the size of eQVzz/h, for the isotope's tabulated quadrupole moment Q (Stone, IAEA, INDC(NDS)-0833, 2021). A site's number counts its element's sites in the structure's order.", "Spin–orbit coupling is left out, which can move the gradients at and beside Pt and In. In our tests it moved some heavy elements' by next to nothing, and Bi's in Bi₂Se₃ by over half.", "At Sr, In1 and In2, a coarser mesh of k-points may change the gradient by up to a quarter, or by 0.04 × 10²¹ V/m² where it is small.", "We haven't compared a gradient at Pt with measurement, so the known error doesn't cover it."], "structure": {"cell": {"a": 4.772, "c": 7.642}, "sites": [["Sr", "1a", 0, 0, 0], ["Pt", "1b", 0, 0, 0.5], ["In", "1c", 0.5, 0.5, 0], ["In", "4i", 0, 0.5, 0.304]], "relaxed_in": "r²SCAN", "starting_structure": "a calculated one from the Alexandria database"}, "values": {"sites": {"Sr": {"Vzz_1e21_V_per_m2": 1.27, "asymmetry": 0.0, "isotope": "87Sr", "quadrupole_coupling_size_MHz": 9.37, "highest_NQR_line_MHz": 1.56}, "Pt": {"Vzz_1e21_V_per_m2": 0.87, "asymmetry": 0.0, "Vzz_axis": "along c"}, "In1": {"Vzz_1e21_V_per_m2": 4.55, "asymmetry": 0.0, "isotope": "115In", "quadrupole_coupling_size_MHz": 84.9, "highest_NQR_line_MHz": 14.2}, "In2": {"Vzz_1e21_V_per_m2": 18.5, "asymmetry": 0.21, "isotope": "115In", "quadrupole_coupling_size_MHz": 345, "highest_NQR_line_MHz": 57.2}}}, "ground_state": {"method": "r²SCAN", "program": "dft", "energy_above_hull_meV_per_atom": 43, "magnetic_order": "none"}, "notes_on_the_results": {"notes": ["By Löwdin's projections in the DFT code, Pt's d orbitals hold 9.06 electrons, and dxy + dx²−y² − (dxz + dyz)/2 − dz² is −0.04, with z along the axis of Vzz. These counts move charge from anions to cations, so they compare only between sites with like neighbours, and to about 0.03 electron. A positive imbalance makes Vzz more positive, but uneven p orbitals, which aren't counted, often outweigh it.", "The gradient at Pt is what is left of large parts that cancel."]}, "run_times": {"this_property": ["r²SCAN single point with electric field gradients (7 atoms, 2,268 k-points): 32 s on 4 vCPUs (Intel Xeon).", "r²SCAN single point with electric field gradients on a coarser k-mesh as a check (7 atoms, 1,210 k-points): 42 s on 4 vCPUs (Intel Xeon).", "r²SCAN single point (7 atoms, 512 k-points): 13 s on 4 vCPUs (AMD EPYC).", "Together these used 5.8 vCPU-minutes."]}}